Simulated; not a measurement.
{"formula": "AcAlF6", "space_group": "R-3m", "property": "orbital make-up of the electronic states", "method": {"name": "r²SCAN, with Löwdin's projections of the states", "program": "our DFT code", "known_error": "In our tests on 61 crystals, our DFT code and VASP agreed within 0.05 eV on a centre and 1 point on a share nine times in ten, but another choice of orbitals often changes a share by 10 to 60% of itself, and typically moves a centre by 0.1 eV, or by 0.3 for an early metal's d and 0.7 for a metal's p."}, "notes": ["Our DFT code projects the states on free atoms' orbitals, made orthogonal by Löwdin's method, and our own script averages over energy, so counts and shares are approximate.", "A shell's centre is the mean energy of the middle 80% of its filled states, over all its element's atoms, and its marks are the means around their 10% and 90% points. Its count includes its share of the bonds, so a formally empty shell has one too.", "What a shell has below the lowest energy that is counted, as in the 2s bands of N, O and F, is left out, so its count can be short.", "Energies are from the valence-band top, and states are counted down to −12 eV. A shell may have gaps between its marks, so its centre is a mean and needn't be a level. Weight in a distant band can pull a mark far out, and the centre too.", "The shares of the highest filled and the lowest empty state are means over any states that are degenerate with them. Those within 0.3 eV can differ, since a flatter band nearby can outweigh that state.", "The d shell of Ac is wide enough to take in part of the neighbours' states, so its weight in the filled states can be too high.", "The f shell of Ac is empty in the free atom, so its count is mixed in from other states, and its weight in the filled states depends much on the projection.", "The values leave out spin–orbit coupling.", "The remaining notes are on the crystal's structure and ground state.", "The gap of a halide in r²SCAN is typically 25 to 35% too narrow, by our tests."], "caution": "Some of these results are doubtful; see the notes after them.", "structure": {"cell": {"a": 7.057, "c": 6.803}, "sites": [["Al", "3a", 0, 0, 0], ["Ac", "3b", 0, 0, 0.5], ["F", "18h", 0.1168, 0.8832, 0.1614]], "relaxed_in": "r²SCAN", "starting_structure": "a calculated one from the Open Quantum Materials Database"}, "values": {"filled_shells": {"Al 3p": {"electrons_per_atom": 0.5, "centre_eV": -3.39, "lower_mark_eV": -4.5, "upper_mark_eV": -2.3}, "Ac 6d": {"electrons_per_atom": 0.8, "centre_eV": -2.8, "lower_mark_eV": -4.2, "upper_mark_eV": -1.5}, "Ac 5f": {"electrons_per_atom": 0.3, "centre_eV": -2.42, "lower_mark_eV": -4.2, "upper_mark_eV": -1.1}, "F 2p": {"electrons_per_atom": 5.6, "centre_eV": -2.04, "lower_mark_eV": -3.9, "upper_mark_eV": -0.7}}, "shares_within_0.3_eV_of_the_valence_band_top_percent": {"F 2p": 100}, "shares_within_0.3_eV_of_the_conduction_band_bottom_percent": {"F 2p": 2, "Al 3p": 1, "the rest": 97}, "shares_of_the_highest_filled_state_percent": {"F 2p": 100}, "shares_of_the_lowest_empty_state_percent": {"the rest": 100}}, "ground_state": {"method": "r²SCAN", "program": "our DFT code", "energy_above_hull_meV_per_atom": 0, "magnetic_order": "none"}, "notes_on_the_results": {"notes": ["The rest of the states lies in shells that aren't named, such as most elements' outer s, or in no orbital, as between the atoms. At the conduction-band bottom it is so large that the named shells are a poor description. Most metals' empty p shells aren't projected on, so their neighbours' counts and shares take in part of that weight."]}, "run_times": {"this_property": ["Our DFT code, r²SCAN single point with density of states (8 atoms, 6×6×6 k-mesh, 12×12×12 k-mesh for the density of states): 10 s on 16 vCPUs (Intel Xeon)."]}}